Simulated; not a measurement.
{"formula": "KAuS5", "space_group": "Ibam", "property": "point defect", "of": {"defect": "As on S's site", "site": ["S", "16k", 0.2086, 0.1795, 0.1072]}, "method": {"name": "HSE06 supercell at one k-point, with the atoms held where r²SCAN left them after a search in PBEsol, and corrected for its size", "program": "VASP 6.6.1, with our DFT code for the band gap and the permittivities, and pydefect 0.10.1 for the correction"}, "notes": ["Only the nearest neighbours are listed, so longer bonds may be left out.", "The remaining notes are on the crystal's structure and ground state.", "The gap in r²SCAN is typically 20 to 30% too narrow, by our tests."], "caution": "Some of these results are doubtful; see the notes after them.", "values": {"host_band_gap_eV": 2.62, "stable_charges": [1, 0, -1], "transition_levels": [{"charges": "+1/0", "above_valence_band_eV": 0.66, "below_conduction_band_eV": 1.96}, {"charges": "0/-1", "above_valence_band_eV": 1.72, "below_conduction_band_eV": 0.9}]}, "structure": {"cell": {"a": 8.463, "b": 10.869, "c": 15.601}, "sites": [["K", "4a", 0, 0, 0.25], ["K", "4d", 0.5, 0, 0], ["Au", "8g", 0, 0.3633, 0.25], ["S", "8j", 0.0669, 0.161, 0], ["S", "16k", 0.2006, 0.3608, 0.1493], ["S", "16k", 0.2086, 0.1795, 0.1072]], "relaxed_in": "r²SCAN", "starting_structure": "a measured one from the Crystallography Open Database"}, "ground_state": {"method": "r²SCAN", "program": "our DFT code", "energy_above_hull_meV_per_atom": 0, "magnetic_order": "none"}, "notes_on_the_results": {"notes": ["Charges from +1 to −1 were calculated, in a supercell of 56 atoms whose images lie 10.4 Å apart. There, at one mean-value k-point, away from Γ, VASP relaxed eleven defect structures with PBEsol, and then, with r²SCAN, the best at each charge that the defect held. A relaxation stops, often at its first step in the second functional, once it is predicted to gain under 4 meV more in the first or 8 meV in the second, and that gain is counted. One that runs out of steps may have up to 50 meV left. The size correction (after Kumagai and Oba) uses a static permittivity of 5.6 to 8.1 by axis. Of three sites it is on the one that is lowest at a charge of −1, by 0.09 and 0.65 eV in PBEsol. Its other charges were started only there, and on another site its levels may differ.", "VASP then ran HSE06 on three of the defect's structures and on the perfect cell, with the atoms held. Those are the states that were stable in r²SCAN or might become so, and the hybrid hasn't tested any other charge. The valence-band top is the perfect cell's highest level, moved by r²SCAN's step from its k-point to the true top, and the gap of 2.6 eV is HSE06's by our DFT code. These values leave out spin–orbit coupling, which narrows the ground state's gap by 0.06 eV.", "As the Fermi level rises through the gap, the defect's charge goes from +1 to 0, then −1. (+1/0) lies 0.66 eV above the valence-band top and 1.96 eV below the conduction-band bottom. (0/−1) lies 1.72 eV above the valence-band top and 0.90 eV below the conduction-band bottom.", "Counting from the valence-band top, the study from r²SCAN's energies, in the same gap, has (+1/0) at 0.78 eV; (0/−1) at 1.64 eV.", "At a charge of −1, it has 2 S at 2.22 to 2.28 Å, where S had 2 S at 2.07 Å. At a charge of 0, with one unpaired electron and 61% of the atoms' spin on one As, it has 2 S at 2.21 to 2.30 Å, where S had 2 S at 2.07 Å. At a charge of +1, it has 2 S at 2.16 to 2.27 Å, where S had 2 S at 2.07 Å, and lies 0.5 Å off the site, and one S atom has moved 0.8 Å off its site.", "HSE06 often makes so wide a gap too narrow, by a few tenths of an eV or, in the widest, by over 2 eV, so levels may lie further from one edge or both than is given, and one just inside the true gap may be missed."], "on_the_method": {"known_error": "Only two deep acceptors' levels were checked, which were 0.06 and 0.13 eV deeper than measured."}}, "run_times": {"this_property": ["Our DFT code, r²SCAN single point (28 atoms, 16 k-points): 8 s on 4 vCPUs (AMD EPYC).", "Our DFT code, HSE06 single point (28 atoms, 16 k-points): 84 s on 32 vCPUs (Intel Xeon).", "Our DFT code, r²SCAN single point with band energies (28 atoms, 36 k-points, bands at 4 k-points): 13 s on 16 vCPUs (Intel Xeon).", "Our DFT code, r²SCAN DFPT Γ-point phonons, permittivity and Born charges with their ground state (28 atoms, 24 k-points, further k-points of its own for the field's response): 2.3 min on 16 vCPUs (AMD EPYC).", "pydefect, finite-size charge corrections, 12 runs: 2 to 3 s each on 4 vCPUs, summing to 29 s.", "Its runs, timed or not, include those on the perfect crystal, and the semilocal search for the defect's structures."]}}